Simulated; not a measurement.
{"formula": "AgSiF5", "space_group": "C2/c", "property": "Bader charges", "method": {"name": "r²SCAN, with Bader's analysis of the density", "program": "our DFT code", "known_error": "In our tests on over 100 crystals, our DFT code's and VASP's mean charges of an element differed by 0.01 e in the median, and by about 0.3 e at most, in perchlorates, where our DFT code's match a calculation with all the electrons."}, "notes": ["A Bader charge is not an oxidation state: in a salt it's usually smaller, and in an alloy it also counts how the atoms share the space.", "Our own script averages the atoms' charges, and gives any maximum of the density on a bond between two like atoms of a non-metal or metalloid to those atoms.", "The remaining notes are on the crystal's structure and ground state.", "r²SCAN puts Cu's and Ag's filled d levels too high, so such a compound's gap is typically 1 to 2 eV too narrow, and can close."], "structure": {"cell": {"a": 8.318, "b": 9.614, "c": 6.024, "beta": 126.26}, "sites": [["Ag", "4e", 0, 0.1259, 0.25], ["Si", "4c", 0.25, 0.25, 0], ["F", "4e", 0, 0.6926, 0.25], ["F", "8f", 0.1702, 0.095, 0.0164], ["F", "8f", 0.236, 0.3051, 0.2495]], "relaxed_in": "r²SCAN", "starting_structure": "a calculated one from the Alexandria database"}, "values": {"mean_charges_e": {"Ag": 0.86, "Si": 3.42, "F": -0.85}, "mean_basin_volumes_Å3": {"Ag": 19.4, "Si": 2.3, "F": 13.3}}, "ground_state": {"method": "r²SCAN", "program": "our DFT code", "energy_above_hull_meV_per_atom": 20, "magnetic_order": "none"}, "notes_on_the_results": {"notes": ["The basins leave out 9% of the cell, where the density is under 0.001 electrons per bohr³."]}, "run_times": {"this_property": ["Our DFT code, r²SCAN single point with Bader charges (14 atoms, 192 k-points): 29 s on 4 vCPUs (AMD EPYC)."]}}